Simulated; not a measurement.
{"formula": "Ba2Sn2S5", "space_group": "C2/m", "property": "relaxed structure and formation energy", "method": {"name": "r²SCAN+rVV10", "program": "dft"}, "notes": ["A learned potential took the relaxation's first steps, and DFT finished it. No distortion of lower symmetry was looked for, except any that an order of spins or orbitals brings, so the crystal may be unstable against one.", "The values with spin–orbit coupling rest on a further run, with no atom moved. All the others leave it out.", "The hull is built from a list of measured and predicted phases of these elements, in the same method. Most of those were relaxed by a learned potential and then loosely by DFT, which in a few left the potential's cell as it was.", "A label such as S1 counts that element's sites, in the structure's order.", "The formation energy is relative to bcc Ba, grey Sn and orthorhombic S₈.", "Our list of phases has no other structure of this formula, so none was compared."], "caution": "Some of these results are doubtful; see the notes after them.", "structure": {"cell": {"a": 14.063, "b": 5.562, "c": 7.125, "beta": 114.45}, "sites": [["Ba", "4i", 0.3924, 0, 0.6873], ["Sn", "4i", 0.1513, 0, 0.8757], ["S", "2a", 0, 0, 0], ["S", "4i", 0.1514, 0, 0.5348], ["S", "4i", 0.3473, 0, 0.1098]], "relaxed_in": "r²SCAN+rVV10", "before_relaxation": {"source": "a calculated one from the Alexandria database", "space_group": "C2/m", "cell": {"a": 14.463, "b": 5.389, "c": 7.533, "beta": 113.98}, "sites": [["Ba", "4i", 0.391, 0, 0.6975], ["Sn", "4i", 0.152, 0, 0.8742], ["S", "2a", 0, 0, 0], ["S", "4i", 0.1517, 0, 0.546], ["S", "4i", 0.3505, 0, 0.0885]]}}, "values": {"formation_energy_eV_per_atom": -1.331, "energy_above_hull_meV_per_atom": 115, "cohesive_energy_eV_per_atom": 4.31, "band_gap_eV": 0.0, "states_at_fermi_level_per_eV_per_atom": 0.05, "unenhanced_sommerfeld_coefficient_mJ_per_K2_per_mol_of_atoms": 0.11, "density_g_per_cm3": 4.4, "volume_Å3_per_atom": 28.18, "magnetic_order": "none", "formation_energy_with_spin_orbit_eV_per_atom": -1.328, "band_gap_with_spin_orbit_eV": 0.05, "dimensions_of_bonding": 3, "is_polar": false, "nearest_neighbours_Å": {"Sn–S": 2.43, "Ba–S": 3.1}, "neighbours": {"Ba": "8 S at 3.10 to 3.90 Å", "Sn": "5 S at 2.43 to 2.78 Å [distorted SnS₅ trigonal bipyramid]", "S1": "2 Sn at 2.62 Å (180° apart) and 4 Ba at 3.49 Å", "S2": "1 Sn at 2.43 Å and 3 Ba (1 at 3.10 and 2 at 3.13 Å)", "S3": "3 Sn (1 at 2.56 and 2 at 2.78 Å) and 3 Ba (1 at 3.32, 1 at 3.33 and 1 at 3.90 Å)"}, "shortest_distances_of_other_pairs_Å": {"Sn–Sn": 3.81}, "lowest_mixture_of_other_formulas": [{"formula": "Ba2SnS4", "space_group": "P2_1/c", "share_of_atoms": 0.389, "formation_energy_eV_per_atom": -1.707, "structure_is_from": "the Materials Project"}, {"formula": "BaSn2S3", "space_group": "P2_1/m", "share_of_atoms": 0.333, "formation_energy_eV_per_atom": -1.204, "structure_is_from": "the Materials Project"}, {"formula": "BaSnS3", "space_group": "Pnma", "share_of_atoms": 0.278, "formation_energy_eV_per_atom": -1.373, "structure_is_from": "the Materials Project"}], "energy_above_that_mixture_meV_per_atom": 115}, "notes_on_the_results": {"notes": ["The states at the Fermi level are averaged over about 0.1 eV. Its bands overlap so little that this average may be what gives it most of them, so they and the Sommerfeld coefficient are only rough.", "Through its 8 S, Ba shares a face with 1 Ba, edges with 5 Ba and 7 Sn, and corners with 4 Ba and 2 Sn. Through its 5 S, Sn shares edges with 7 Ba and 2 Sn, and corners with 2 Ba and 3 Sn (Sn–S–Sn 176 to 180°).", "No moments survive from a start with parallel spins.", "Any gap is under 0.05 eV, as the valence and conduction bands touch or nearly do.", "Its bands, in r²SCAN+rVV10, touch or overlap only slightly, and that functional can close a real gap."], "on_the_method": {"known_error": "On compounds with a large volume per atom in our tests, it missed measured formation enthalpies by 0.06 eV per atom and volumes by 1.7% on average. Its competing phases and elements may have used any of our builds. Put on one zero, their energies agreed within 0.13 meV per atom in nine of ten, but about one magnetic run in fifty ended in another state."}}, "run_times": {"relaxation_and_ground_state": ["The learned potential PET-MAD, first guess at the structure, which DFT may not use (9 atoms): 11 s on 4 vCPUs (AMD EPYC).", "r²SCAN+rVV10 single point, 4 runs (9 atoms): from 7 s (48 k-points, light settings) to 17 s (36 k-points, spin-polarised) on 4 vCPUs (AMD EPYC), summing to 48 s.", "r²SCAN+rVV10 relaxation (9 atoms, 147 k-points, 12 steps): 22 s on 16 vCPUs (AMD EPYC).", "r²SCAN+rVV10 single point with band energies, 4 runs (9 atoms, 100 k-points): from 5 s (bands at 30 k-points) to 10 s (bands at 140 k-points) on 16 vCPUs (AMD EPYC), summing to 31 s.", "r²SCAN+rVV10 single point with density of states (9 atoms, 80 k-points, 640-point k-mesh for the density of states): 11 s on 16 vCPUs (AMD EPYC).", "r²SCAN+rVV10+SOC single point with density of states (9 atoms, 80 k-points, 640-point k-mesh for the density of states): 80 s on 16 vCPUs (AMD EPYC).", "r²SCAN+rVV10+SOC single point with band energies, 2 runs (9 atoms, 80 k-points): 12 s (bands at 14 k-points) and 19 s (with a search for the band edges over many further k-points) on 16 vCPUs (AMD EPYC).", "Together these used 51 vCPU-minutes."]}}